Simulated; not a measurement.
{"formula": "RbCeTeSe", "space_group": "R3m", "property": "electric field gradients and quadrupole couplings", "method": {"name": "r²SCAN+rVV10", "program": "dft", "known_error": "In our tests on 74 crystals, none a known magnet or with a U, 83 quadrupole couplings lay typically 10% from the measured ones, but small ones can be far off, and in four salts with nearly degenerate d orbitals Fe's Mössbauer splittings were mostly 1.6 to 3 times too large."}, "notes": ["The gradients are for atoms at rest. Vzz is the tensor's principal value of largest size. A coupling is the size of eQVzz/h, for the isotope's tabulated quadrupole moment Q (Stone, IAEA, INDC(NDS)-0833, 2021).", "Spin–orbit coupling is left out, which can move the gradients at and beside Ce and Te. In our tests it moved some heavy elements' by next to nothing, and Bi's in Bi₂Se₃ by over half.", "The gradients are those of the magnetic state, whose order, uneven filling of the orbitals or slight distortion can give a site a gradient or an asymmetry that the structure's symmetry forbids. Where it makes a site's atoms differ, the largest is given. An NQR line leaves out the hyperfine field of that order, which would split it.", "The remaining notes are on the crystal's structure and ground state.", "r²SCAN leaves the 4f electron of trivalent Ce at the Fermi level, which can make an insulator a metal. A partly filled 4f shell has several states in r²SCAN, and a calculation can end in one that is up to 0.1 eV per atom above the lowest.", "r²SCAN+rVV10 can choose the wrong magnetic order, or give one to a crystal that really has none."], "caution": "The crystal's structure or ground state is in some doubt; see the notes after the results.", "values": {"sites": {"Rb": {"Vzz_1e21_V_per_m2": -3.31, "asymmetry": 0.0, "Vzz_axis": "along c", "isotope": "87Rb", "quadrupole_coupling_size_MHz": 10.7, "highest_NQR_line_MHz": 5.34}, "Ce": {"Vzz_1e21_V_per_m2": null}, "Te": {"Vzz_1e21_V_per_m2": 1.65, "asymmetry": 0.02}, "Se": {"Vzz_1e21_V_per_m2": -0.21, "asymmetry": 0.07}}}, "structure": {"cell": {"a": 4.523, "c": 24.492}, "sites": [["Rb", "3a", 0, 0, 0], ["Ce", "3a", 0, 0, 0.49], ["Te", "3a", 0, 0, 0.2319], ["Se", "3a", 0, 0, 0.7616]], "relaxed_in": "r²SCAN+rVV10", "starting_structure": "a calculated one from the Open Quantum Materials Database"}, "ground_state": {"method": "r²SCAN+rVV10", "program": "dft", "energy_above_hull_meV_per_atom": 11, "magnetic_order": "antiferromagnetic", "kind_of_order_is_decided_in_this_method": false}, "notes_on_the_results": {"notes": ["In 10²¹ V/m², Vzz comes out as +2.98 (asymmetry 0.03) at Ce. That isn't given as a value, since the f shell may be partly filled, and this calculation can't be relied on for which of its orbitals are filled.", "The remaining notes are on the crystal's structure and ground state.", "The magnetic order is undecided, since the lowest states are too close to rank with confidence.", "Beside the open 4f shell of trivalent Ce, the gap in r²SCAN+rVV10 usually opens at the 4f levels, and one of this size was typically a third of HSE06's in our tests."]}, "run_times": {"this_property": ["r²SCAN+rVV10 single point with electric field gradients (8 atoms, 128 k-points, spin-polarised): 64 s on 16 vCPUs (Intel Xeon)."]}}